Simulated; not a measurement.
{"series": "Exchange of Br in MBr3 with SiH4, giving the hydride and SiH3–Br, in the gas", "what_changes": "the central atom, M", "about": "These values are gathered from the members' own records, and the series may have further members that aren't given here. A pair of members is compared in the methods that have both. The methods disagree on it if two put it in opposite orders, each by more than any stated margin, and it's otherwise too close to tell if one is within that margin. Signs are counted likewise. A percentage is null where the mean size is within the margin. Agreement between methods doesn't show that they're right.", "quantities": [{"quantity": "the reaction's enthalpy at 298 K, in kJ/mol", "methods_and_checks": ["Single points, in Gaussian bases, on PBE0-D3(BJ) structures, with shared vibrational and spin–orbit terms. CCSD(T) is in a triple-zeta basis, with MP2's correction to quadruple zeta. A member may never have been made. The check that follows covers only the members that are marked as within it. On 30 measured exchange enthalpies (nearly all the mean, per ligand, of replacing all of a centre's halides, methyls or hydrides with HF or water), ωB97M-V is off by a mean of 5 kJ/mol (11%), and passes the marks that were set beforehand."], "members": [{"member": "RuBr3", "note": "The DFT code warned of RuBr3 in CCSD(T) (reference not lowest), so that method's value is less sure.", "ωB97M-V": -46.6, "PBE0-D3(BJ)": -37.0, "r²SCAN-D4": -20.9, "ωB97M(2)": -30.6, "CCSD(T)": -40.4}, {"member": "RhBr3", "note": "The methods disagree on the spin of RhBr3: the triplet is lower in PBE0-D3(BJ) and r²SCAN-D4. Every value is for the singlet. The methods disagree on the spin of RhBr3: the quintet is lower in r²SCAN-D4. Every value is for the singlet. The methods disagree on the spin of RhHBr2: the triplet is lower in PBE0-D3(BJ) and r²SCAN-D4. Every value is for the singlet.", "ωB97M-V": -65.2, "PBE0-D3(BJ)": -53.9, "r²SCAN-D4": -42.7, "ωB97M(2)": -48.0, "CCSD(T)": -60.5}, {"member": "IrBr3", "note": "In ωB97M-V the singlet of IrBr3 is only 19 kJ/mol higher, which is too little to be sure of its spin. The DFT code warned of IrBr3 in CCSD(T) (reference not lowest), so that method's value is less sure. The DFT code warned of IrHBr2 in CCSD(T) (reference not lowest), so that method's value is less sure.", "ωB97M-V": -80.5, "PBE0-D3(BJ)": -73.2, "r²SCAN-D4": -68.6, "ωB97M(2)": -70.0, "CCSD(T)": -78.9}], "agreement": {"margin": 4.0, "all methods": {"on_each_member's_sign": {"agree": 3, "disagree": 0}, "on_each_pair's_order": {"agree": 3, "disagree": 0}}, "PBE0-D3(BJ) against ωB97M-V": {"on_each_member's_sign": {"agree": 3, "disagree": 0}, "on_each_pair's_order": {"agree": 3, "disagree": 0}, "mean_difference": 9.4, "mean_absolute_difference_as_percent_of_the_mean_size": 14.7, "mean_absolute_difference_in_changes_between_members_as_percent_of_their_mean_size": 11.8}, "r²SCAN-D4 against ωB97M-V": {"on_each_member's_sign": {"agree": 3, "disagree": 0}, "on_each_pair's_order": {"agree": 3, "disagree": 0}, "mean_difference": 20.0, "mean_absolute_difference_as_percent_of_the_mean_size": 31.3, "mean_absolute_difference_in_changes_between_members_as_percent_of_their_mean_size": 40.7}, "ωB97M(2) against ωB97M-V": {"on_each_member's_sign": {"agree": 3, "disagree": 0}, "on_each_pair's_order": {"agree": 3, "disagree": 0}, "mean_difference": 14.6, "mean_absolute_difference_as_percent_of_the_mean_size": 22.7, "mean_absolute_difference_in_changes_between_members_as_percent_of_their_mean_size": 19.8}, "CCSD(T) against ωB97M-V": {"on_each_member's_sign": {"agree": 3, "disagree": 0}, "on_each_pair's_order": {"agree": 3, "disagree": 0}, "mean_difference": 4.17, "mean_absolute_difference_as_percent_of_the_mean_size": 6.5, "mean_absolute_difference_in_changes_between_members_as_percent_of_their_mean_size": 13.6}}}]}